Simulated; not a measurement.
{"formula": "Sc4Rh2Au", "space_group": "R-3m", "property": "orbital make-up of the electronic states", "method": {"name": "r²SCAN, with Löwdin's projections of the states", "program": "our DFT code", "known_error": "In our tests on 61 crystals, our DFT code and VASP agreed within 0.05 eV on a centre and 1 point on a share nine times in ten, but another choice of orbitals often changes a share by 10 to 60% of itself, and typically moves a centre by 0.1 eV, or by 0.3 for an early metal's d and 0.7 for a metal's p."}, "notes": ["Our DFT code projects the states on free atoms' orbitals, made orthogonal by Löwdin's method, and our own script averages over energy, so counts and shares are approximate.", "A shell's centre is the mean energy of the middle 80% of its filled states, over all its element's atoms, and its marks are the means around their 10% and 90% points. Its count includes its share of the bonds, so a formally empty shell has one too.", "Energies are from the Fermi level, and states are counted down to −12 eV, or −17 for Sc 3d. A shell may have gaps between its marks, so its centre is a mean and needn't be a level. Weight in a distant band can pull a mark far out, and the centre too.", "Densities of states are of both spins, and are converged to about 5%, except beside narrow peaks and in dips. Those at the Fermi level are averaged over about 0.1 eV, so beside a steep edge they take in its tail.", "The rest of the states lies in shells that aren't named, such as most elements' outer s, or in no orbital, as between the atoms. Most metals' empty p shells aren't projected on, so their neighbours' counts and shares take in part of that weight.", "The d shell of Sc is wide enough to take in part of the neighbours' states, so its weight in the filled states and at the Fermi level can be too high.", "These states are calculated without spin–orbit coupling, which would split Au 5d."], "structure": {"cell": {"a": 4.583, "c": 22.228}, "sites": [["Sc", "6c", 0, 0, 0.1296], ["Sc", "6c", 0, 0, 0.3814], ["Rh", "6c", 0, 0, 0.2523], ["Au", "3a", 0, 0, 0]], "relaxed_in": "r²SCAN", "starting_structure": "a calculated one from the Alexandria database"}, "values": {"filled_shells": {"Sc 3d": {"electrons_per_atom": 1.8, "centre_eV": -2.05, "lower_mark_eV": -4.7, "upper_mark_eV": -0.3}, "Rh 4d": {"electrons_per_atom": 8.5, "centre_eV": -2.76, "lower_mark_eV": -3.6, "upper_mark_eV": -2.1}, "Au 5d": {"electrons_per_atom": 9.5, "centre_eV": -5.66, "lower_mark_eV": -5.9, "upper_mark_eV": -4.4}}, "states_at_the_fermi_level_per_eV_per_atom": 0.44, "mean_states_per_eV_per_atom_in_ranges_from_the_fermi_level": {"−1.5 to 0 eV": 0.46, "−0.3 to 0 eV": 0.51, "0 to 0.3 eV": 0.45, "0 to 1.5 eV": 1.02}, "shares_at_the_fermi_level_percent": {"Sc 3d": 55, "Rh 4d": 8, "Au 5d": 1, "the rest": 36}, "states_at_the_fermi_level_per_eV_per_atom_of_its_element": {"Sc 3d": 0.42, "Rh 4d": 0.13, "Au 5d": 0.037}}, "ground_state": {"method": "r²SCAN", "program": "our DFT code", "energy_above_hull_meV_per_atom": 99, "magnetic_order": "none"}, "notes_on_the_results": {"notes": ["Within 1.5 eV of the Fermi level the density of states, per eV and atom and averaged over about 0.1 eV, is highest (1.63) at +1.35 eV. Within 1.5 eV of the Fermi level it is lowest (0.30) at −0.85 eV."]}, "run_times": {"this_property": ["Our DFT code, r²SCAN single point with density of states (7 atoms, 9×9×9 k-mesh, 17×17×17 k-mesh for the density of states): 16 s on 16 vCPUs (AMD EPYC)."]}}